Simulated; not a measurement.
{"formula": "ThGeO4", "space_group": "I4_1/a", "property": "phonon spectrum", "method": {"name": "harmonic phonons by finite displacements in r²SCAN", "program": "The DFT code for the forces and phonopy 4.13 for the interpolation, with our own scripts for the force constants and sums", "known_error": "In our tests of r²SCAN on insulators without moments, the highest optical frequency at Γ, without any longitudinal shift, was typically 1.3% from the measured one (91 crystals) and the entropy at 298 K 1.2% (62), with nine in ten within about 6 and 4%, but one soft polar mode was 30% too low."}, "notes": ["The force constants are from frozen waves at 4 distinct wavevectors, on a superlattice that is at least 10 Å across.", "The LO–TO splitting is from Born charges and ε∞ found by perturbation theory with r²SCAN.", "The optical frequencies at Γ are without the shift of the longitudinal modes.", "The sums over the modes are given whether or not the crystal survives to each temperature, and leave out anharmonicity and thermal expansion.", "An instability between the calculated wavevectors could be missed, as could a weak one to a uniform strain.", "The Debye temperature is that of a Debye spectrum with the same mean frequency, and can lie far from the usual one, which rests on the sound waves.", "The dispersion's lines are in the reciprocal axes of the conventional cell, and run from Γ up to the wave that doubles the primitive cell. A point with * is interpolated, which is least sure for the lowest branches, and can make a real mode imaginary. At ζ = 0 the longitudinal modes have their shift for that direction.", "Wavevectors q are in the reciprocal axes of the conventional cell.", "The vibrations are calculated without spin–orbit coupling, which can shift them with such heavy atoms.", "The remaining notes are on the crystal's structure and ground state.", "The gap in r²SCAN is typically 20 to 30% too narrow, by our tests."], "values": {"has_imaginary_modes": false, "highest_frequency_cm-1": 803, "optical_frequencies_at_gamma_cm-1": [112, 112, 126, 152, 152, 153, 189, 189, 209, 247, 247, 249, 273, 308, 308, 308, 326, 355, 355, 360, 411, 411, 447, 461, 538, 653, 665, 670, 670, 698, 698, 750, 774], "highest_longitudinal_frequency_at_gamma_cm-1": 803, "frequencies_at_zone_boundary_cm-1": {"q = (0, 0, 1)": [69, 69, 90, 90, 137, 137, 146, 146, 172, 172, 180, 180, 233, 233, 269, 269, 300, 300, 360, 360, 370, 370, 403, 403, 412, 412, 526, 526, 667, 667, 700, 700, 719, 719, 761, 761], "q = (1/2, 1/2, 0)": [73, 73, 93, 93, 124, 124, 163, 163, 199, 199, 223, 223, 226, 226, 264, 264, 303, 303, 314, 314, 355, 355, 425, 425, 436, 436, 462, 462, 656, 656, 685, 685, 745, 745, 762, 762], "q = (1/2, 0, 1/2)": [75, 88, 95, 114, 123, 154, 168, 169, 182, 182, 203, 208, 217, 237, 255, 277, 285, 308, 315, 330, 367, 380, 387, 422, 429, 437, 474, 503, 647, 653, 685, 691, 716, 762, 764, 790]}, "dispersion_cm-1": {"(ζ, 0, 0)": {"ζ = 0": [0, 0, 0, 112, 112, 126, 152, 153, 189, 189, 200, 209, 247, 249, 265, 273, 308, 308, 308, 326, 355, 360, 411, 411, 446, 447, 461, 538, 653, 665, 670, 698, 698, 750, 774, 803], "ζ = 1/2*": [76, 82, 109, 112, 119, 151, 161, 168, 181, 193, 209, 209, 216, 228, 259, 265, 289, 304, 315, 344, 375, 376, 381, 421, 429, 437, 470, 506, 645, 655, 685, 689, 719, 762, 764, 789], "ζ = 1": [69, 69, 90, 90, 137, 137, 146, 146, 172, 172, 180, 180, 233, 233, 269, 269, 300, 300, 360, 360, 370, 370, 403, 403, 412, 412, 526, 526, 667, 667, 700, 700, 719, 719, 761, 761]}, "(ζ, ζ, 0)": {"ζ = 0": [0, 0, 0, 112, 112, 126, 152, 153, 189, 189, 200, 209, 247, 249, 265, 273, 308, 308, 308, 326, 355, 360, 411, 411, 446, 447, 461, 538, 653, 665, 670, 698, 698, 750, 774, 803], "ζ = 1/4*": [52, 62, 102, 111, 118, 128, 161, 176, 183, 188, 205, 208, 238, 245, 259, 275, 278, 309, 325, 325, 332, 387, 393, 425, 443, 444, 458, 500, 654, 662, 681, 684, 712, 759, 767, 792], "ζ = 1/2": [73, 73, 93, 93, 124, 124, 163, 163, 199, 199, 223, 223, 226, 226, 264, 264, 303, 303, 314, 314, 355, 355, 425, 425, 436, 436, 462, 462, 656, 656, 685, 685, 745, 745, 762, 762]}, "(0, 0, ζ)": {"ζ = 0": [0, 0, 0, 112, 112, 126, 152, 152, 189, 189, 190, 209, 247, 247, 249, 308, 308, 308, 326, 348, 355, 355, 360, 411, 411, 461, 535, 538, 665, 670, 670, 698, 698, 748, 750, 774], "ζ = 1/2*": [45, 45, 82, 104, 104, 134, 149, 149, 180, 184, 184, 197, 241, 241, 255, 292, 302, 302, 342, 360, 364, 365, 365, 412, 412, 446, 531, 531, 668, 668, 685, 700, 700, 741, 753, 770], "ζ = 1": [69, 69, 90, 90, 137, 137, 146, 146, 172, 172, 180, 180, 233, 233, 269, 269, 300, 300, 360, 360, 370, 370, 403, 403, 412, 412, 526, 526, 667, 667, 700, 700, 719, 719, 761, 761]}}, "density_of_states": {"bin_width_cm-1": 50, "percent_of_modes": [1, 8, 8, 13, 9, 8, 10, 6, 10, 4, 2, 0, 2, 9, 3, 8, 0]}, "mean_frequency_cm-1": 363, "mean_frequency_by_element_cm-1": {"Th": 126, "Ge": 295, "O": 438}, "debye_temperature_of_the_mean_frequency_K": 695, "widest_gap_cm-1": 101, "branch_groups": [{"branches": 28, "range_cm-1": [0, 538], "kinetic_energy_percent": {"O": 60, "Th": 21, "Ge": 18}}, {"branches": 8, "range_cm-1": [639, 803], "kinetic_energy_percent": {"O": 89, "Ge": 11}}], "zero_point_energy_meV_per_atom": 67.4, "vibrational_free_energy_meV_per_atom": {"50 K": 67, "100 K": 66, "200 K": 56, "298 K": 39, "600 K": -48, "1000 K": -219}, "vibrational_entropy_J_per_K_mol_atoms": {"50 K": 1.3, "100 K": 5.0, "200 K": 13.0, "298 K": 19.8, "600 K": 34.7, "1000 K": 46.8}, "isochoric_heat_capacity_J_per_K_mol_atoms": {"50 K": 3.0, "100 K": 8.1, "200 K": 15.1, "298 K": 18.9, "600 K": 23.0, "1000 K": 24.2}, "isochoric_specific_heat_at_298_K_J_per_g_K": 0.308, "mean_on_site_force_constant_N_per_m": {"Th": 286, "Ge": 527, "O": 219}, "rms_displacement_along_one_axis_at_298_K_Å": {"Th": 0.061, "Ge": 0.06, "O": 0.081}, "rms_displacement_along_one_axis_at_0_K_Å": {"Th": 0.027, "Ge": 0.033, "O": 0.056}, "rms_displacement_by_axis_at_298_K_Å": {"Th": {"c": 0.058, "perpendicular to c": 0.062}, "Ge": {"c": 0.066, "perpendicular to c": 0.056}, "O": {"c": 0.082, "perpendicular to c": 0.08}}}, "structure": {"origin_choice": 2, "cell": {"a": 5.152, "c": 11.546}, "sites": [["Th", "4a", 0, 0.25, 0.125], ["Ge", "4b", 0, 0.25, 0.625], ["O", "16f", 0.1486, 0.0044, 0.2962]], "relaxed_in": "r²SCAN", "starting_structure": "a calculated one from the Materials Project"}, "ground_state": {"method": "r²SCAN", "program": "dft", "energy_above_hull_meV_per_atom": 0, "magnetic_order": "none"}, "notes_on_the_results": {"notes": ["The zone's boundary is listed only where a wave doubles the cell. The softest mode there has 85% of its kinetic energy on Th, and moves the atoms mostly perpendicular to c. Th moves furthest."]}, "run_times": {"this_property": ["r²SCAN single point, 43 runs: from 10 s (12 atoms, 72 k-points) to 59 s (24 atoms, 36 k-points) on 4 vCPUs (AMD EPYC), summing to 26 min.", "r²SCAN DFPT permittivity and Born charges with their ground state (12 atoms, 75 k-points, further k-points of its own for the field's response): 16 s on 16 vCPUs (AMD EPYC).", "phonopy, phonon spectrum and thermal properties from given force constants (12 atoms): 7 s on 4 vCPUs (AMD EPYC).", "phonopy, phonon density of states from given force constants (12 atoms): 4 s on 4 vCPUs (AMD EPYC).", "phonopy, phonon dispersion from given force constants (12 atoms): 2 s on 4 vCPUs (AMD EPYC).", "Together these used 1.8 vCPU-hours."]}}